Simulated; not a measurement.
{"formula": "TiVO4", "space_group": "C2", "property": "relaxed structure and formation energy", "method": {"name": "r²SCAN+U (U = 1.4 eV on Ti and 1 eV on V)", "program": "dft", "known_error": "On oxides and halides with a U in our tests, it missed measured formation enthalpies by 0.03 eV per atom and volumes by 1% on average. Its competing phases and elements may have used any of our builds. Put on one zero, their energies agreed within 0.13 meV per atom in nine of ten, but about one magnetic run in fifty ended in another state."}, "notes": ["A learned potential took the relaxation's first steps, and DFT finished it. No distortion of lower symmetry was looked for, except any that an order of spins or orbitals brings, so the crystal may be unstable against one.", "The hull is built from a list of measured and predicted phases of these elements, in the same method. Most of those were relaxed by a learned potential and then loosely by DFT, which in a few left the potential's cell as it was.", "The energies of the metals with a U, and of O₂, F₂ and Cl₂, each have a shift that is fitted to measured formation enthalpies.", "A label such as Ti1 counts that element's sites, in the structure's order.", "The formation energy is relative to Ti's fitted energy, V's fitted energy and O₂'s fitted energy.", "In our tests on six oxides and oxyhalides of Ti or V with one d electron, the gap in r²SCAN with a U was 0.1 to 0.7 eV too narrow in three, but about 0.8 too wide in the three whose measured gaps are only 0.1 to 0.2 eV.", "r²SCAN+U can choose the wrong magnetic order, or give one to a crystal that really has none.", "A U can give moments to a compound with one d electron that really has none, as it does the metal SrVO₃, and VO₂, whose ions really pair.", "With a U, an order of the d orbitals can distort a crystal far more than it really does."], "caution": "Some of these results are doubtful; see the notes after them.", "structure": {"cell": {"a": 19.88, "b": 5.304, "c": 5.309, "beta": 105.24}, "sites": [["Ti", "2a", 0, 0, 0], ["Ti", "2b", 0, 0.4796, 0.5], ["Ti", "4c", 0.2475, 0.9803, 0.7579], ["V", "4c", 0.1223, 0.7287, 0.8914], ["V", "4c", 0.1274, 0.2326, 0.3908], ["O", "4c", 0.0189, 0.2368, 0.2711], ["O", "4c", 0.025, 0.7366, 0.7749], ["O", "4c", 0.1044, 0.9925, 0.1141], ["O", "4c", 0.1055, 0.4795, 0.5921], ["O", "4c", 0.1436, 0.4891, 0.1314], ["O", "4c", 0.1459, 0.9757, 0.6539], ["O", "4c", 0.225, 0.2316, 0.47], ["O", "4c", 0.2305, 0.7376, 0.9892]], "relaxed_in": "r²SCAN+U (U = 1.4 eV on Ti and 1 eV on V)", "before_relaxation": {"source": "a calculated one from the Materials Project", "space_group": "I-42d", "cell": {"a": 5.379, "c": 19.4}, "sites": [["Ti", "8d", 0.2457, 0.25, 0.125], ["V", "4a", 0, 0, 0], ["V", "4b", 0, 0, 0.5], ["O", "8c", 0, 0, 0.1041], ["O", "8c", 0, 0, 0.3988], ["O", "16e", 0.2387, 0.2429, 0.5215]]}}, "values": {"formation_energy_eV_per_atom": -2.856, "energy_above_hull_meV_per_atom": 27, "band_gap_eV": 0.53, "gap_is_direct": true, "least_direct_gap_eV": 0.53, "density_g_per_cm3": 4.0, "volume_Å3_per_atom": 11.25, "magnetic_order": "ferromagnetic", "kind_of_order_is_decided_in_this_method": false, "net_moment_μB_per_formula_unit": 1.0, "dimensions_of_bonding": 3, "is_polar": true, "nearest_neighbours_Å": {"V–O": 1.77, "Ti–O": 1.87}, "neighbours": {"Ti1, Ti2 and Ti3": "6 O at 1.87 to 2.09 Å", "V1 and V2": "6 O at 1.77 to 2.08 Å [VO₆ octahedron, uneven bonds, angles 75 to 107°]", "O1, O2, O7 and O8": "2 Ti at 1.87 to 1.99 Å and 1 V at 1.87 to 2.08 Å", "O3, O4 and O6": "2 V at 1.81 to 2.03 Å and 1 Ti at 1.95 to 2.02 Å", "O5": "2 V at 1.77 and 2.02 Å and 1 Ti at 2.09 Å"}, "shortest_distances_of_other_pairs_Å": {"Ti–V": 2.97, "Ti–Ti": 3.68, "V–V": 3.72}, "lowest_mixture_of_other_formulas": [{"formula": "TiO2", "space_group": "I4_1/amd", "share_of_atoms": 0.5, "formation_energy_eV_per_atom": -3.301, "structure_is_from": "the Materials Project"}, {"formula": "VO2", "space_group": "P2_1/c", "share_of_atoms": 0.5, "formation_energy_eV_per_atom": -2.465, "structure_is_from": "our own calculations"}], "energy_above_that_mixture_meV_per_atom": 27}, "notes_on_the_results": {"notes": ["The crystal's relaxation began in space group I-42d with 24 atoms in the primitive cell, and didn't keep that symmetry.", "Through its 6 O, each Ti shares edges with 4 V, and corners with 4 Ti (Ti–O–Ti 152 to 158°). Through its 6 O, each V shares edges with 4 Ti, and corners with 4 V (V–O–V 156 to 157°).", "Another structure of this formula, one from Alexandria in space group C2/m, lies 22 meV per atom below the crystal. That structure has a formation energy of −2.878 eV per atom and 11.7 Å³ per atom, and is listed with 12 atoms in its primitive cell. On its own mesh of k-points, that structure's gap is 1.2 eV in r²SCAN+U (a full calculation may find another magnetic order, and a gap that differs by about 1 eV).", "The TiO₂ in the mixture lies 8 meV per atom below its usual form, which is in space group P4_2/mnm (COD 9001681).", "Another structure of this formula, one from the Materials Project in space group P2_1/c, lies 27 meV per atom above the crystal.", "The magnetic order is undecided, since the lowest states are too close to rank with confidence.", "The gap depends on the order: in r²SCAN+U and on the same k-points, another state, with opposed spins and no net moment, has a gap that is 0.11 eV wider.", "Occupations of the d shells' natural orbitals, out of 1 for each spin, with U = 1.4 eV on Ti and 1 eV on V: Ti3, majority 0.29, 0.28, 0.19, 0.17, 0.14 and minority 0.29, 0.28, 0.18, 0.17, 0.14; Ti2, majority 0.29, 0.28, 0.19, 0.16 × 2 and minority 0.29, 0.28, 0.18, 0.15 × 2; Ti1, majority 0.29, 0.28, 0.19, 0.16, 0.15 and minority 0.28 × 2, 0.18, 0.16, 0.15; V1, majority 0.96, 0.36, 0.29, 0.26, 0.23 and minority 0.30, 0.27, 0.19, 0.18, 0.10. Other sites are left out.", "The electrons with a U may settle in several states, and this is the lowest that a search found in this cell. The orbitals with a U have less symmetry than the starting structure, and the atoms were free to follow.", "The band gap is direct, at the zone-boundary point k = (1, 0, 0). Both edges of the gap belong to the majority spin. Here k is in the reciprocal axes of the conventional cell."]}, "run_times": {"relaxation_and_ground_state": ["The learned potential PET-OMat, first guess at the structure, which DFT may not use (24 atoms): 8 s on 4 vCPUs (AMD EPYC).", "r²SCAN+U single point, 9 runs (24 atoms): from 18 s (48 k-points, light settings) to 67 s (36 k-points, spin-polarised) on 4 vCPUs (Intel Xeon), summing to 6.2 min.", "r²SCAN+U single point, 24 runs (spin-polarised): from 11 s (24 atoms, 48 k-points, light settings) to 3.2 min (96 atoms, 32 k-points, light settings) on 16 vCPUs, summing to 14 min.", "r²SCAN+U search for the lowest filling of the orbitals, 3 runs (24 atoms, 9 k-points, spin-polarised, light settings): 29 s to 5.4 min each on 4 vCPUs (Intel Xeon), summing to 7.6 min.", "r²SCAN+U single point, 3 runs (24 atoms, 36 k-points, spin-polarised): 2.0 to 2.9 min each on 4 vCPUs (Intel Xeon), summing to 7.2 min.", "r²SCAN+U single point, 5 runs (spin-polarised, light settings): from 14 s (24 atoms, 48 k-points) to 49 s (48 atoms, 30 k-points) on 16 vCPUs (AMD EPYC), summing to 2.4 min.", "r²SCAN+U relaxation, 7 runs (spin-polarised): from 31 s (24 atoms, 144 k-points, 2 steps) to 2.1 min (24 atoms, 64 k-points, 18 steps) on 16 vCPUs, summing to 9.4 min.", "r²SCAN+U single point with band energies, 2 runs (24 atoms, 144 k-points, spin-polarised): 30 s (bands at 5 k-points) and 46 s (bands at 137 k-points) on 16 vCPUs.", "Together these used 8.6 vCPU-hours."]}}